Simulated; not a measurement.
{"material": "amorphous Lu₀.₆Ga₀.₄O₁.₅ on 4H-SiC", "family": "amorphous insulators on GaN and silicon carbide", "design": {"channel": "4H-SiC", "host": "Lu", "guest": "Ga", "share": 0.4, "nitrogen": 0}, "what": "one periodic stack of amorphous Lu₀.₆Ga₀.₄O₁.₅ and 4H-SiC(0001), with two interfaces", "formula": "Ga16Lu24C120H24O72Si120", "method": "Quenched from the melt with the learned potential PET-MAD, and partly relaxed in r²SCAN with the channel's inner planes held. The barriers use this stack's line-up, HSE06 edges for the channel, and dielectric-dependent PBE0 edges for the vibrating glass. The channel is two mirrored halves, whose backs are capped with hydrogen and face each other across a gap.", "check_against_measurements": {"summary": "Barriers for holes were compared with 18 photoemission values from three groups, mostly of simple oxides on GaN. A change of insulator within one group's values was 0.63 eV off, against 1.03 eV for predicting no change, but among the metal oxides alone it was hardly better than predicting no change. Barriers for electrons failed the same check (1.6 eV off, no better than no change), and oxynitrides, the interface's own dipole and the other properties are unchecked.", "properties": {"barrier for holes": {"bar": "missed, with an error in a change of 0.63 eV, where 0.5 was allowed and predicting no change gives 1.03", "least_change_taken_as_resolved": "0.65 eV"}}, "failed": {"barrier for electrons": "an error in a change of 1.63 eV, against a bar of 0.50 and 1.60 for predicting no change"}}, "known_limit": "Against 12 measured cases on GaN and SiC, ten of this method's conduction edges were within about 0.8 eV, as often high as low. MgO's was about 3 eV too low, and that of an oxide of Al and Ti 1.5 eV too high. So a change in the barrier for electrons between insulators was no better than predicting none.", "caveats": ["By our own rule, a cell is partly crystallised if its cations' strongest Bragg peak is over half a perfect crystal's. Glassy ones have 0.15 to 0.4 of it, and some lie between.", "The hybrid's gaps of these glasses can miss those of real films by about 2 eV either way. Silica's is 9.9 eV against a measured 8.9 (Afanas'ev and Stesmans, 2000), and MgO's barriers on GaN are 2.3 eV for holes and 0.1 for electrons, against a measured 1.2 and 2.8 (Supardan and colleagues, 2019)."], "quench_ps": 13.8, "partly_crystallised": false, "strongest_bragg_peak_of_the_cations": 0.46, "barriers_ev": {"electrons": 0.048, "holes": 2.163}, "r2scan_gap_at_one_k_point_ev": 2.39, "largest_force_left_ev_angstrom": 0.385, "structure_from_learned_potential": {"lattice_angstrom": [[9.228, 5.328, 0.0], [-9.228, 5.328, 0.0], [0.0, 0.0, 43.894]], "sites_fractional": [["Si", 0.9996, 0.503, 0.6225], ["Si", 0.1658, 0.8368, 0.624], ["Si", 0.0059, 0.0052, 0.625], ["Si", 0.1702, 0.3381, 0.6253], ["Si", 0.3304, 0.6704, 0.624], ["Si", 0.3368, 0.1726, 0.6239], ["Si", 0.5004, 0.5019, 0.626], ["Si", 0.6697, 0.8361, 0.6247], ["Si", 0.5008, 0.9991, 0.6256], ["Si", 0.665, 0.3318, 0.6239], ["Si", 0.8339, 0.6695, 0.6242], ["Si", 0.834, 0.1712, 0.6245], ["C", 0.1658, 0.6702, 0.6093], ["C", 0.3352, 0.0022, 0.6107], ["C", 0.169, 0.172, 0.6101], ["C", 0.335, 0.5038, 0.6112], ["C", 0.5009, 0.8338, 0.6105], ["C", 0.5025, 0.3384, 0.6099], ["C", 0.6663, 0.6679, 0.6107], ["C", 0.8362, 0.0039, 0.6111], ["C", 0.6657, 0.1658, 0.6101], ["C", 0.8318, 0.501, 0.61], ["C", 0.0, 0.836, 0.6099], ["C", 0.0023, 0.3358, 0.6103], ["Si", 0.1666, 0.6675, 0.5666], ["Si", 0.3338, 0.0003, 0.5673], ["Si", 0.1668, 0.1677, 0.5671], ["Si", 0.3337, 0.5004, 0.5674], ["Si", 0.5002, 0.8335, 0.5672], ["Si", 0.5005, 0.3346, 0.567], ["Si", 0.6662, 0.6665, 0.5673], ["Si", 0.8338, 0.0007, 0.5674], ["Si", 0.6661, 0.1661, 0.5671], ["Si", 0.8327, 0.5002, 0.5669], ["Si", 0.9999, 0.8338, 0.567], ["Si", 0.0005, 0.3333, 0.567], ["C", 0.1667, 0.5, 0.5528], ["C", 0.3333, 0.8333, 0.5528], ["C", 0.1667, 1.0, 0.5528], ["C", 0.3333, 0.3333, 0.5528], ["C", 0.5, 0.6667, 0.5528], ["C", 0.5, 0.1667, 0.5528], ["C", 0.6667, 0.5, 0.5528], ["C", 0.8333, 0.8333, 0.5528], ["C", 0.6667, 1.0, 0.5528], ["C", 0.8333, 0.3333, 0.5528], ["C", 0.0, 0.6667, 0.5528], ["C", 0.0, 0.1667, 0.5528], ["Si", 0.1667, 0.5, 0.5096], ["Si", 0.3333, 0.8333, 0.5096], ["Si", 0.1667, 1.0, 0.5096], ["Si", 0.3333, 0.3333, 0.5096], ["Si", 0.5, 0.6667, 0.5096], ["Si", 0.5, 0.1667, 0.5096], ["Si", 0.6667, 0.5, 0.5096], ["Si", 0.8333, 0.8333, 0.5096], ["Si", 0.6667, 1.0, 0.5096], ["Si", 0.8333, 0.3333, 0.5096], ["Si", 0.0, 0.6667, 0.5096], ["Si", 0.0, 0.1667, 0.5096], ["C", 0.1667, 0.6667, 0.4952], ["C", 0.3333, 0.0, 0.4952], ["C", 0.1667, 0.1667, 0.4952], ["C", 0.3333, 0.5, 0.4952], ["C", 0.5, 0.8333, 0.4952], ["C", 0.5, 0.3333, 0.4952], ["C", 0.6667, 0.6667, 0.4952], ["C", 0.8333, 0.0, 0.4952], ["C", 0.6667, 0.1667, 0.4952], ["C", 0.8333, 0.5, 0.4952], ["C", 0.0, 0.8333, 0.4952], ["C", 0.0, 0.3333, 0.4952], ["Si", 0.1667, 0.6667, 0.4522], ["Si", 0.3333, 0.0, 0.4522], ["Si", 0.1667, 0.1667, 0.4522], ["Si", 0.3333, 0.5, 0.4522], ["Si", 0.5, 0.8333, 0.4522], ["Si", 0.5, 0.3333, 0.4522], ["Si", 0.6667, 0.6667, 0.4522], ["Si", 0.8333, 0.0, 0.4522], ["Si", 0.6667, 0.1667, 0.4522], ["Si", 0.8333, 0.5, 0.4522], ["Si", 0.0, 0.8333, 0.4522], ["Si", 0.0, 0.3333, 0.4522], ["C", 1.0, 0.5, 0.438], ["C", 0.1667, 0.8333, 0.438], ["C", 0.0, 0.0, 0.438], ["C", 0.1667, 0.3333, 0.438], ["C", 0.3333, 0.6667, 0.438], ["C", 0.3333, 0.1667, 0.438], ["C", 0.5, 0.5, 0.438], ["C", 0.6667, 0.8333, 0.438], ["C", 0.5, 1.0, 0.438], ["C", 0.6667, 0.3333, 0.438], ["C", 0.8333, 0.6667, 0.438], ["C", 0.8333, 0.1667, 0.438], ["Si", 1.0, 0.5, 0.3949], ["Si", 0.1667, 0.8333, 0.3949], ["Si", 0.0, 0.0, 0.3949], ["Si", 0.1667, 0.3333, 0.3949], ["Si", 0.3333, 0.6667, 0.3949], ["Si", 0.3333, 0.1667, 0.3949], ["Si", 0.5, 0.5, 0.3949], ["Si", 0.6667, 0.8333, 0.3949], ["Si", 0.5, 1.0, 0.3949], ["Si", 0.6667, 0.3333, 0.3949], ["Si", 0.8333, 0.6667, 0.3949], ["Si", 0.8333, 0.1667, 0.3949], ["C", 0.1667, 0.6667, 0.3805], ["C", 0.3333, 0.0, 0.3805], ["C", 0.1667, 0.1667, 0.3805], ["C", 0.3333, 0.5, 0.3805], ["C", 0.5, 0.8333, 0.3805], ["C", 0.5, 0.3333, 0.3805], ["C", 0.6667, 0.6667, 0.3805], ["C", 0.8333, 0.0, 0.3805], ["C", 0.6667, 0.1667, 0.3805], ["C", 0.8333, 0.5, 0.3805], ["C", 0.0, 0.8333, 0.3805], ["C", 0.0, 0.3333, 0.3805], ["H", 0.1667, 0.6667, 0.3561], ["H", 0.3333, 0.0, 0.3561], ["H", 0.1667, 0.1667, 0.3561], ["H", 0.3333, 0.5, 0.3561], ["H", 0.5, 0.8333, 0.3561], ["H", 0.5, 0.3333, 0.3561], ["H", 0.6667, 0.6667, 0.3561], ["H", 0.8333, 0.0, 0.3561], ["H", 0.6667, 0.1667, 0.3561], ["H", 0.8333, 0.5, 0.3561], ["H", 0.0, 0.8333, 0.3561], ["H", 0.0, 0.3333, 0.3561], ["Si", 0.998, 0.5016, 0.9999], ["Si", 0.166, 0.8324, 0.9992], ["Si", 0.9999, 0.0013, 0.9998], ["Si", 0.1686, 0.3395, 0.9999], ["Si", 0.3327, 0.6699, 0.0006], ["Si", 0.3346, 0.1728, 0.0003], ["Si", 0.5015, 0.506, 0.0008], ["Si", 0.6642, 0.8322, 0.9992], ["Si", 0.4977, 0.0029, 0.9998], ["Si", 0.6662, 0.3341, 0.0002], ["Si", 0.8297, 0.6638, 0.9988], ["Si", 0.8282, 0.1666, 0.0002], ["C", 0.1658, 0.6671, 0.0146], ["C", 0.3315, 0.0024, 0.014], ["C", 0.1656, 0.1696, 0.014], ["C", 0.3336, 0.5036, 0.0148], ["C", 0.5002, 0.8361, 0.0138], ["C", 0.5018, 0.3375, 0.0143], ["C", 0.6686, 0.6701, 0.0145], ["C", 0.8314, 0.0002, 0.0133], ["C", 0.6645, 0.1682, 0.0146], ["C", 0.831, 0.5006, 0.0141], ["C", 0.9972, 0.8321, 0.0131], ["C", 0.9979, 0.333, 0.0137], ["Si", 0.1666, 0.6668, 0.0574], ["Si", 0.3329, 0.0003, 0.0571], ["Si", 0.1663, 0.167, 0.0573], ["Si", 0.3332, 0.5005, 0.0576], ["Si", 0.5001, 0.8338, 0.0572], ["Si", 0.5005, 0.334, 0.0574], ["Si", 0.6674, 0.6675, 0.0574], ["Si", 0.8329, 0.9998, 0.0571], ["Si", 0.6663, 0.1671, 0.0576], ["Si", 0.8328, 0.5003, 0.0573], ["Si", 0.9993, 0.8328, 0.0568], ["Si", 0.9997, 0.3332, 0.0571], ["C", 0.1667, 0.5, 0.0716], ["C", 0.3333, 0.8333, 0.0716], ["C", 0.1667, 1.0, 0.0716], ["C", 0.3333, 0.3333, 0.0716], ["C", 0.5, 0.6667, 0.0716], ["C", 0.5, 0.1667, 0.0716], ["C", 0.6667, 0.5, 0.0716], ["C", 0.8333, 0.8333, 0.0716], ["C", 0.6667, 1.0, 0.0716], ["C", 0.8333, 0.3333, 0.0716], ["C", 0.0, 0.6667, 0.0716], ["C", 0.0, 0.1667, 0.0716], ["Si", 0.1667, 0.5, 0.1147], ["Si", 0.3333, 0.8333, 0.1147], ["Si", 0.1667, 1.0, 0.1147], ["Si", 0.3333, 0.3333, 0.1147], ["Si", 0.5, 0.6667, 0.1147], ["Si", 0.5, 0.1667, 0.1147], ["Si", 0.6667, 0.5, 0.1147], ["Si", 0.8333, 0.8333, 0.1147], ["Si", 0.6667, 1.0, 0.1147], ["Si", 0.8333, 0.3333, 0.1147], ["Si", 0.0, 0.6667, 0.1147], ["Si", 0.0, 0.1667, 0.1147], ["C", 0.1667, 0.6667, 0.1291], ["C", 0.3333, 0.0, 0.1291], ["C", 0.1667, 0.1667, 0.1291], ["C", 0.3333, 0.5, 0.1291], ["C", 0.5, 0.8333, 0.1291], ["C", 0.5, 0.3333, 0.1291], ["C", 0.6667, 0.6667, 0.1291], ["C", 0.8333, 0.0, 0.1291], ["C", 0.6667, 0.1667, 0.1291], ["C", 0.8333, 0.5, 0.1291], ["C", 0.0, 0.8333, 0.1291], ["C", 0.0, 0.3333, 0.1291], ["Si", 0.1667, 0.6667, 0.1721], ["Si", 0.3333, 0.0, 0.1721], ["Si", 0.1667, 0.1667, 0.1721], ["Si", 0.3333, 0.5, 0.1721], ["Si", 0.5, 0.8333, 0.1721], ["Si", 0.5, 0.3333, 0.1721], ["Si", 0.6667, 0.6667, 0.1721], ["Si", 0.8333, 0.0, 0.1721], ["Si", 0.6667, 0.1667, 0.1721], ["Si", 0.8333, 0.5, 0.1721], ["Si", 0.0, 0.8333, 0.1721], ["Si", 0.0, 0.3333, 0.1721], ["C", 1.0, 0.5, 0.1863], ["C", 0.1667, 0.8333, 0.1863], ["C", 0.0, 0.0, 0.1863], ["C", 0.1667, 0.3333, 0.1863], ["C", 0.3333, 0.6667, 0.1863], ["C", 0.3333, 0.1667, 0.1863], ["C", 0.5, 0.5, 0.1863], ["C", 0.6667, 0.8333, 0.1863], ["C", 0.5, 1.0, 0.1863], ["C", 0.6667, 0.3333, 0.1863], ["C", 0.8333, 0.6667, 0.1863], ["C", 0.8333, 0.1667, 0.1863], ["Si", 1.0, 0.5, 0.2294], ["Si", 0.1667, 0.8333, 0.2294], ["Si", 0.0, 0.0, 0.2294], ["Si", 0.1667, 0.3333, 0.2294], ["Si", 0.3333, 0.6667, 0.2294], ["Si", 0.3333, 0.1667, 0.2294], ["Si", 0.5, 0.5, 0.2294], ["Si", 0.6667, 0.8333, 0.2294], ["Si", 0.5, 1.0, 0.2294], ["Si", 0.6667, 0.3333, 0.2294], ["Si", 0.8333, 0.6667, 0.2294], ["Si", 0.8333, 0.1667, 0.2294], ["C", 0.1667, 0.6667, 0.2438], ["C", 0.3333, 0.0, 0.2438], ["C", 0.1667, 0.1667, 0.2438], ["C", 0.3333, 0.5, 0.2438], ["C", 0.5, 0.8333, 0.2438], ["C", 0.5, 0.3333, 0.2438], ["C", 0.6667, 0.6667, 0.2438], ["C", 0.8333, 0.0, 0.2438], ["C", 0.6667, 0.1667, 0.2438], ["C", 0.8333, 0.5, 0.2438], ["C", 0.0, 0.8333, 0.2438], ["C", 0.0, 0.3333, 0.2438], ["H", 0.1667, 0.6667, 0.2682], ["H", 0.3333, 0.0, 0.2682], ["H", 0.1667, 0.1667, 0.2682], ["H", 0.3333, 0.5, 0.2682], ["H", 0.5, 0.8333, 0.2682], ["H", 0.5, 0.3333, 0.2682], ["H", 0.6667, 0.6667, 0.2682], ["H", 0.8333, 0.0, 0.2682], ["H", 0.6667, 0.1667, 0.2682], ["H", 0.8333, 0.5, 0.2682], ["H", 0.0, 0.8333, 0.2682], ["H", 0.0, 0.3333, 0.2682], ["O", 0.1772, 0.3539, 0.9623], ["O", 0.5537, 0.5649, 0.8401], ["Lu", 0.2052, 0.0052, 0.9343], ["Ga", 0.0074, 0.34, 0.6827], ["O", 0.0772, 0.1836, 0.8069], ["O", 0.3344, 0.2892, 0.8557], ["Lu", 0.064, 0.1648, 0.7489], ["Lu", 0.2992, 0.1588, 0.8091], ["Lu", 0.0991, 0.1456, 0.867], ["Ga", 0.6743, 0.6397, 0.7458], ["Ga", 0.0075, 0.7, 0.8886], ["O", 0.0125, 0.3564, 0.9088], ["Lu", 0.2298, 0.0428, 0.6942], ["O", 0.0809, 0.3768, 0.7662], ["O", 0.6887, 0.3842, 0.8475], ["O", 0.66, 0.8203, 0.9611], ["O", 0.9924, 0.5037, 0.9635], ["O", 0.0997, 0.3502, 0.8544], ["O", 0.1678, 0.8306, 0.9627], ["O", 0.7107, 0.7131, 0.8916], ["O", 0.2257, 0.804, 0.7183], ["Lu", 0.4249, 0.7754, 0.8078], ["O", 0.8794, 0.0243, 0.9009], ["O", 0.3623, 0.5578, 0.9105], ["Ga", 0.157, 0.6761, 0.6834], ["Ga", 0.0891, 0.3768, 0.8106], ["Ga", 0.433, 0.289, 0.7463], ["O", 0.6803, 0.5516, 0.7818], ["O", 0.3735, 0.053, 0.9048], ["O", 0.5413, 0.7074, 0.7782], ["O", 0.3715, 0.5925, 0.7158], ["O", 0.3402, 0.1847, 0.6602], ["O", 0.5069, 0.5201, 0.9641], ["Lu", 0.0571, 0.8022, 0.751], ["Lu", 0.3858, 0.8889, 0.8812], ["Ga", 0.6884, 0.5546, 0.8677], ["O", 0.4993, 0.5015, 0.6642], ["O", 0.3172, 0.6794, 0.6616], ["O", 0.8388, 0.1916, 0.6621], ["Lu", 0.649, 0.1594, 0.6953], ["Lu", 0.3402, 0.5106, 0.8596], ["Ga", 0.5102, 0.5306, 0.7988], ["O", 0.6816, 0.2056, 0.9009], ["O", 0.6768, 0.8377, 0.6624], ["O", 0.4455, 0.15, 0.7191], ["O", 0.1817, 0.1878, 0.9118], ["O", 0.6806, 0.7998, 0.7258], ["O", 0.8298, 0.6711, 0.6618], ["Lu", 0.497, 0.2315, 0.8769], ["Lu", 0.6436, 0.1797, 0.8146], ["O", 0.2649, 0.2639, 0.7193], ["O", 0.9879, 0.5647, 0.7635], ["Lu", 0.1478, 0.5538, 0.9301], ["O", 0.174, 0.3532, 0.664], ["O", 0.0242, 0.8596, 0.9059], ["O", 0.8594, 0.9189, 0.8381], ["O", 0.0202, 0.0055, 0.662], ["Lu", 0.9957, 0.1874, 0.9346], ["Lu", 0.5035, 0.7967, 0.6926], ["O", 0.371, 0.3585, 0.7809], ["Ga", 0.6582, 0.9109, 0.7574], ["O", 0.774, 0.1077, 0.8421], ["O", 0.9344, 0.2274, 0.7187], ["O", 0.8119, 0.1588, 0.9623], ["Lu", 0.4118, 0.9992, 0.7561], ["Lu", 0.8602, 0.5465, 0.8034], ["Ga", 0.8757, 0.0626, 0.8124], ["O", 0.8153, 0.6493, 0.9602], ["O", 0.7639, 0.3554, 0.7217], ["O", 0.9043, 0.668, 0.8512], ["Lu", 0.8756, 0.329, 0.8716], ["Lu", 0.8386, 0.8328, 0.9296], ["O", 0.0048, 0.5065, 0.6602], ["O", 0.5022, 0.0127, 0.9627], ["O", 0.5803, 0.4272, 0.9065], ["O", 0.8728, 0.5201, 0.9033], ["Ga", 0.7414, 0.4821, 0.9344], ["O", 0.5455, 0.4662, 0.7247], ["O", 0.338, 0.1913, 0.9634], ["O", 0.1604, 0.8332, 0.6618], ["O", 0.1539, 0.9994, 0.843], ["O", 0.5454, 0.8792, 0.9096], ["O", 0.3353, 0.6748, 0.9628], ["O", 0.965, 0.7743, 0.7941], ["O", 0.0345, 0.9697, 0.723], ["Ga", 0.9832, 0.8501, 0.831], ["O", 0.4623, 0.0636, 0.8433], ["O", 0.9059, 0.3738, 0.8169], ["O", 0.1803, 0.7019, 0.8916], ["O", 0.2243, 0.0331, 0.7678], ["Ga", 0.4895, 0.7263, 0.936], ["O", 0.5784, 0.9849, 0.7877], ["Lu", 0.7129, 0.4902, 0.6934], ["Lu", 0.6936, 0.8926, 0.8718], ["Ga", 0.6506, 0.1473, 0.9402], ["O", 0.5063, 0.2064, 0.7819], ["O", 0.0865, 0.509, 0.7106], ["Ga", 0.935, 0.3947, 0.7402], ["O", 0.8443, 0.678, 0.7238], ["O", 0.9998, 0.0026, 0.962], ["O", 0.8446, 0.0221, 0.7717], ["O", 0.6703, 0.3262, 0.9615], ["O", 0.4632, 0.7698, 0.854], ["O", 0.6615, 0.3225, 0.6612], ["O", 0.5081, 0.9893, 0.6631], ["Ga", 0.3527, 0.4311, 0.6946], ["Lu", 0.2284, 0.5993, 0.7501], ["O", 0.2822, 0.5417, 0.8122], ["Lu", 0.3696, 0.3725, 0.9322], ["Lu", 0.858, 0.8508, 0.6921], ["O", 0.5702, 0.9698, 0.7265], ["O", 0.2809, 0.7878, 0.7773]]}, "structure_after_r2scan": {"lattice_angstrom": [[9.228, 5.328, 0.0], [-9.228, 5.328, 0.0], [0.0, 0.0, 43.894]], "sites_fractional": [["Si", 0.9968, 0.5044, 0.6232], ["Si", 0.1659, 0.8374, 0.6238], ["Si", 0.0032, 0.0025, 0.6253], ["Si", 0.1649, 0.3327, 0.6248], ["Si", 0.3287, 0.6649, 0.6229], ["Si", 0.3364, 0.1719, 0.6237], ["Si", 0.4965, 0.5011, 0.6261], ["Si", 0.6705, 0.8345, 0.6244], ["Si", 0.4956, 0.9926, 0.6244], ["Si", 0.6625, 0.3311, 0.6245], ["Si", 0.8309, 0.6653, 0.6245], ["Si", 0.8315, 0.1691, 0.6252], ["C", 0.165, 0.6694, 0.6095], ["C", 0.3333, 0.0013, 0.61], ["C", 0.1666, 0.168, 0.61], ["C", 0.3305, 0.499, 0.6104], ["C", 0.4999, 0.8295, 0.61], ["C", 0.5012, 0.338, 0.6101], ["C", 0.665, 0.6659, 0.6106], ["C", 0.8355, 0.0035, 0.6111], ["C", 0.6631, 0.1639, 0.6108], ["C", 0.829, 0.4984, 0.6098], ["C", 0.9979, 0.8334, 0.6103], ["C", 0.9985, 0.3358, 0.6109], ["Si", 0.1662, 0.6671, 0.5667], ["Si", 0.3333, 0.0002, 0.5671], ["Si", 0.1664, 0.1667, 0.5672], ["Si", 0.3331, 0.4994, 0.5672], ["Si", 0.5002, 0.8324, 0.567], ["Si", 0.5005, 0.3348, 0.5672], ["Si", 0.666, 0.666, 0.5674], ["Si", 0.8339, 0.0008, 0.5675], ["Si", 0.6659, 0.166, 0.5674], ["Si", 0.832, 0.4995, 0.5669], ["Si", 0.9995, 0.8334, 0.5672], ["Si", 0.9997, 0.3335, 0.5673], ["C", 0.1667, 0.5, 0.5528], ["C", 0.3333, 0.8333, 0.5528], ["C", 0.1667, 1.0, 0.5528], ["C", 0.3333, 0.3333, 0.5528], ["C", 0.5, 0.6667, 0.5528], ["C", 0.5, 0.1667, 0.5528], ["C", 0.6667, 0.5, 0.5528], ["C", 0.8333, 0.8333, 0.5528], ["C", 0.6667, 1.0, 0.5528], ["C", 0.8333, 0.3333, 0.5528], ["C", 0.0, 0.6667, 0.5528], ["C", 0.0, 0.1667, 0.5528], ["Si", 0.1667, 0.5, 0.5096], ["Si", 0.3333, 0.8333, 0.5096], ["Si", 0.1667, 1.0, 0.5096], ["Si", 0.3333, 0.3333, 0.5096], ["Si", 0.5, 0.6667, 0.5096], ["Si", 0.5, 0.1667, 0.5096], ["Si", 0.6667, 0.5, 0.5096], ["Si", 0.8333, 0.8333, 0.5096], ["Si", 0.6667, 1.0, 0.5096], ["Si", 0.8333, 0.3333, 0.5096], ["Si", 0.0, 0.6667, 0.5096], ["Si", 0.0, 0.1667, 0.5096], ["C", 0.1667, 0.6667, 0.4952], ["C", 0.3333, 0.0, 0.4952], ["C", 0.1667, 0.1667, 0.4952], ["C", 0.3333, 0.5, 0.4952], ["C", 0.5, 0.8333, 0.4952], ["C", 0.5, 0.3333, 0.4952], ["C", 0.6667, 0.6667, 0.4952], ["C", 0.8333, 0.0, 0.4952], ["C", 0.6667, 0.1667, 0.4952], ["C", 0.8333, 0.5, 0.4952], ["C", 0.0, 0.8333, 0.4952], ["C", 0.0, 0.3333, 0.4952], ["Si", 0.1667, 0.6667, 0.4522], ["Si", 0.3333, 0.0, 0.4522], ["Si", 0.1667, 0.1667, 0.4522], ["Si", 0.3333, 0.5, 0.4522], ["Si", 0.5, 0.8333, 0.4522], ["Si", 0.5, 0.3333, 0.4522], ["Si", 0.6667, 0.6667, 0.4522], ["Si", 0.8333, 0.0, 0.4522], ["Si", 0.6667, 0.1667, 0.4522], ["Si", 0.8333, 0.5, 0.4522], ["Si", 0.0, 0.8333, 0.4522], ["Si", 0.0, 0.3333, 0.4522], ["C", 1.0, 0.5, 0.438], ["C", 0.1667, 0.8333, 0.438], ["C", 0.0, 0.0, 0.438], ["C", 0.1667, 0.3333, 0.438], ["C", 0.3333, 0.6667, 0.438], ["C", 0.3333, 0.1667, 0.438], ["C", 0.5, 0.5, 0.438], ["C", 0.6667, 0.8333, 0.438], ["C", 0.5, 1.0, 0.438], ["C", 0.6667, 0.3333, 0.438], ["C", 0.8333, 0.6667, 0.438], ["C", 0.8333, 0.1667, 0.438], ["Si", 1.0, 0.5, 0.3949], ["Si", 0.1667, 0.8333, 0.3949], ["Si", 0.0, 0.0, 0.3949], ["Si", 0.1667, 0.3333, 0.3949], ["Si", 0.3333, 0.6667, 0.3949], ["Si", 0.3333, 0.1667, 0.3949], ["Si", 0.5, 0.5, 0.3949], ["Si", 0.6667, 0.8333, 0.3949], ["Si", 0.5, 1.0, 0.3949], ["Si", 0.6667, 0.3333, 0.3949], ["Si", 0.8333, 0.6667, 0.3949], ["Si", 0.8333, 0.1667, 0.3949], ["C", 0.1667, 0.6667, 0.3805], ["C", 0.3333, 0.0, 0.3805], ["C", 0.1667, 0.1667, 0.3805], ["C", 0.3333, 0.5, 0.3805], ["C", 0.5, 0.8333, 0.3805], ["C", 0.5, 0.3333, 0.3805], ["C", 0.6667, 0.6667, 0.3805], ["C", 0.8333, 0.0, 0.3805], ["C", 0.6667, 0.1667, 0.3805], ["C", 0.8333, 0.5, 0.3805], ["C", 0.0, 0.8333, 0.3805], ["C", 0.0, 0.3333, 0.3805], ["H", 0.1667, 0.6667, 0.3561], ["H", 0.3333, 0.0, 0.3561], ["H", 0.1667, 0.1667, 0.3561], ["H", 0.3333, 0.5, 0.3561], ["H", 0.5, 0.8333, 0.3561], ["H", 0.5, 0.3333, 0.3561], ["H", 0.6667, 0.6667, 0.3561], ["H", 0.8333, 0.0, 0.3561], ["H", 0.6667, 0.1667, 0.3561], ["H", 0.8333, 0.5, 0.3561], ["H", 0.0, 0.8333, 0.3561], ["H", 0.0, 0.3333, 0.3561], ["Si", 0.0001, 0.5001, 0.9995], ["Si", 0.1675, 0.8301, 0.9991], ["Si", 0.0017, 0.0003, 0.9995], ["Si", 0.1684, 0.3362, 0.0003], ["Si", 0.3358, 0.6679, 0.9999], ["Si", 0.3352, 0.1685, 0.0009], ["Si", 0.5083, 0.5016, 0.001], ["Si", 0.6641, 0.8297, 0.9985], ["Si", 0.5, 0.002, 0.9991], ["Si", 0.6681, 0.3315, 0.0008], ["Si", 0.8337, 0.666, 0.0004], ["Si", 0.8309, 0.1655, 0.0], ["C", 0.1685, 0.6653, 0.0142], ["C", 0.3332, 0.9997, 0.0139], ["C", 0.1669, 0.1677, 0.0141], ["C", 0.338, 0.5012, 0.0137], ["C", 0.5014, 0.835, 0.0133], ["C", 0.5029, 0.3333, 0.0149], ["C", 0.6692, 0.669, 0.0148], ["C", 0.8323, 0.998, 0.0128], ["C", 0.6668, 0.1662, 0.0145], ["C", 0.8332, 0.4996, 0.0142], ["C", 0.001, 0.8331, 0.0136], ["C", 0.9994, 0.332, 0.0139], ["Si", 0.1671, 0.6665, 0.0571], ["Si", 0.3332, 0.9996, 0.057], ["Si", 0.1663, 0.1666, 0.0572], ["Si", 0.3341, 0.5002, 0.0572], ["Si", 0.5003, 0.8337, 0.0569], ["Si", 0.5006, 0.3332, 0.0577], ["Si", 0.6671, 0.6675, 0.0575], ["Si", 0.8328, 0.9992, 0.0568], ["Si", 0.6665, 0.1666, 0.0575], ["Si", 0.8332, 0.4999, 0.0573], ["Si", 0.0001, 0.8333, 0.0569], ["Si", 0.9998, 0.3329, 0.0571], ["C", 0.1667, 0.5, 0.0716], ["C", 0.3333, 0.8333, 0.0716], ["C", 0.1667, 1.0, 0.0716], ["C", 0.3333, 0.3333, 0.0716], ["C", 0.5, 0.6667, 0.0716], ["C", 0.5, 0.1667, 0.0716], ["C", 0.6667, 0.5, 0.0716], ["C", 0.8333, 0.8333, 0.0716], ["C", 0.6667, 1.0, 0.0716], ["C", 0.8333, 0.3333, 0.0716], ["C", 0.0, 0.6667, 0.0716], ["C", 0.0, 0.1667, 0.0716], ["Si", 0.1667, 0.5, 0.1147], ["Si", 0.3333, 0.8333, 0.1147], ["Si", 0.1667, 1.0, 0.1147], ["Si", 0.3333, 0.3333, 0.1147], ["Si", 0.5, 0.6667, 0.1147], ["Si", 0.5, 0.1667, 0.1147], ["Si", 0.6667, 0.5, 0.1147], ["Si", 0.8333, 0.8333, 0.1147], ["Si", 0.6667, 1.0, 0.1147], ["Si", 0.8333, 0.3333, 0.1147], ["Si", 0.0, 0.6667, 0.1147], ["Si", 0.0, 0.1667, 0.1147], ["C", 0.1667, 0.6667, 0.1291], ["C", 0.3333, 0.0, 0.1291], ["C", 0.1667, 0.1667, 0.1291], ["C", 0.3333, 0.5, 0.1291], ["C", 0.5, 0.8333, 0.1291], ["C", 0.5, 0.3333, 0.1291], ["C", 0.6667, 0.6667, 0.1291], ["C", 0.8333, 0.0, 0.1291], ["C", 0.6667, 0.1667, 0.1291], ["C", 0.8333, 0.5, 0.1291], ["C", 0.0, 0.8333, 0.1291], ["C", 0.0, 0.3333, 0.1291], ["Si", 0.1667, 0.6667, 0.1721], ["Si", 0.3333, 0.0, 0.1721], ["Si", 0.1667, 0.1667, 0.1721], ["Si", 0.3333, 0.5, 0.1721], ["Si", 0.5, 0.8333, 0.1721], ["Si", 0.5, 0.3333, 0.1721], ["Si", 0.6667, 0.6667, 0.1721], ["Si", 0.8333, 0.0, 0.1721], ["Si", 0.6667, 0.1667, 0.1721], ["Si", 0.8333, 0.5, 0.1721], ["Si", 0.0, 0.8333, 0.1721], ["Si", 0.0, 0.3333, 0.1721], ["C", 1.0, 0.5, 0.1863], ["C", 0.1667, 0.8333, 0.1863], ["C", 0.0, 0.0, 0.1863], ["C", 0.1667, 0.3333, 0.1863], ["C", 0.3333, 0.6667, 0.1863], ["C", 0.3333, 0.1667, 0.1863], ["C", 0.5, 0.5, 0.1863], ["C", 0.6667, 0.8333, 0.1863], ["C", 0.5, 1.0, 0.1863], ["C", 0.6667, 0.3333, 0.1863], ["C", 0.8333, 0.6667, 0.1863], ["C", 0.8333, 0.1667, 0.1863], ["Si", 1.0, 0.5, 0.2294], ["Si", 0.1667, 0.8333, 0.2294], ["Si", 0.0, 0.0, 0.2294], ["Si", 0.1667, 0.3333, 0.2294], ["Si", 0.3333, 0.6667, 0.2294], ["Si", 0.3333, 0.1667, 0.2294], ["Si", 0.5, 0.5, 0.2294], ["Si", 0.6667, 0.8333, 0.2294], ["Si", 0.5, 1.0, 0.2294], ["Si", 0.6667, 0.3333, 0.2294], ["Si", 0.8333, 0.6667, 0.2294], ["Si", 0.8333, 0.1667, 0.2294], ["C", 0.1667, 0.6667, 0.2438], ["C", 0.3333, 0.0, 0.2438], ["C", 0.1667, 0.1667, 0.2438], ["C", 0.3333, 0.5, 0.2438], ["C", 0.5, 0.8333, 0.2438], ["C", 0.5, 0.3333, 0.2438], ["C", 0.6667, 0.6667, 0.2438], ["C", 0.8333, 0.0, 0.2438], ["C", 0.6667, 0.1667, 0.2438], ["C", 0.8333, 0.5, 0.2438], ["C", 0.0, 0.8333, 0.2438], ["C", 0.0, 0.3333, 0.2438], ["H", 0.1667, 0.6667, 0.2682], ["H", 0.3333, 0.0, 0.2682], ["H", 0.1667, 0.1667, 0.2682], ["H", 0.3333, 0.5, 0.2682], ["H", 0.5, 0.8333, 0.2682], ["H", 0.5, 0.3333, 0.2682], ["H", 0.6667, 0.6667, 0.2682], ["H", 0.8333, 0.0, 0.2682], ["H", 0.6667, 0.1667, 0.2682], ["H", 0.8333, 0.5, 0.2682], ["H", 0.0, 0.8333, 0.2682], ["H", 0.0, 0.3333, 0.2682], ["O", 0.174, 0.3461, 0.9625], ["O", 0.555, 0.5004, 0.8434], ["Lu", 0.2188, 0.0002, 0.9336], ["Ga", 0.0032, 0.2644, 0.6867], ["O", 0.0854, 0.1367, 0.8063], ["O", 0.3233, 0.2225, 0.8538], ["Lu", 0.0888, 0.1322, 0.7519], ["Lu", 0.2935, 0.0905, 0.8104], ["Lu", 0.0881, 0.0708, 0.869], ["Ga", 0.6578, 0.5938, 0.7465], ["Ga", 0.9931, 0.6909, 0.8891], ["O", 0.0123, 0.3614, 0.9069], ["Lu", 0.2236, 0.0401, 0.693], ["O", 0.0864, 0.3354, 0.7671], ["O", 0.7012, 0.3057, 0.84], ["O", 0.6572, 0.8138, 0.9601], ["O", 0.9981, 0.5003, 0.9632], ["O", 0.0942, 0.2772, 0.856], ["O", 0.1679, 0.8267, 0.9624], ["O", 0.6837, 0.7117, 0.8957], ["O", 0.2044, 0.7435, 0.7192], ["Lu", 0.4449, 0.7106, 0.8032], ["O", 0.878, 0.0192, 0.9008], ["O", 0.357, 0.5402, 0.9106], ["Ga", 0.1625, 0.6745, 0.6797], ["Ga", 0.1112, 0.3367, 0.8113], ["Ga", 0.4904, 0.2696, 0.7504], ["O", 0.6529, 0.4428, 0.7774], ["O", 0.3733, 0.0367, 0.9011], ["O", 0.5598, 0.6246, 0.7793], ["O", 0.3691, 0.561, 0.7162], ["O", 0.3488, 0.1842, 0.6601], ["O", 0.5319, 0.5029, 0.9635], ["Lu", 0.0375, 0.7553, 0.7514], ["Lu", 0.3609, 0.8641, 0.8752], ["Ga", 0.6889, 0.5603, 0.8758], ["O", 0.4882, 0.5118, 0.6635], ["O", 0.314, 0.6659, 0.6607], ["O", 0.8317, 0.1809, 0.6632], ["Lu", 0.6131, 0.1343, 0.6926], ["Lu", 0.3261, 0.4188, 0.8638], ["Ga", 0.5048, 0.4535, 0.8013], ["O", 0.6895, 0.1923, 0.8999], ["O", 0.6832, 0.8351, 0.662], ["O", 0.4266, 0.1107, 0.7203], ["O", 0.1857, 0.182, 0.9111], ["O", 0.6733, 0.7686, 0.7255], ["O", 0.8289, 0.6606, 0.6622], ["Lu", 0.5171, 0.2196, 0.8744], ["Lu", 0.6161, 0.1025, 0.8146], ["O", 0.2454, 0.2365, 0.7158], ["O", 0.9712, 0.511, 0.7617], ["Lu", 0.1528, 0.5506, 0.9299], ["O", 0.1623, 0.3313, 0.6623], ["O", 0.0294, 0.8691, 0.903], ["O", 0.8587, 0.8859, 0.8405], ["O", 0.0131, 0.0006, 0.6627], ["Lu", 0.9956, 0.189, 0.9324], ["Lu", 0.5016, 0.7581, 0.691], ["O", 0.3636, 0.2884, 0.7802], ["Ga", 0.6912, 0.9222, 0.7493], ["O", 0.7876, 0.0841, 0.8381], ["O", 0.9248, 0.1571, 0.7223], ["O", 0.8178, 0.1606, 0.962], ["Lu", 0.3965, 0.9367, 0.754], ["Lu", 0.8465, 0.4823, 0.8038], ["Ga", 0.8842, 0.0231, 0.8117], ["O", 0.822, 0.6592, 0.9626], ["O", 0.7482, 0.2981, 0.7248], ["O", 0.8787, 0.6271, 0.8528], ["Lu", 0.8882, 0.2886, 0.8656], ["Lu", 0.8442, 0.8313, 0.9309], ["O", 0.9947, 0.5299, 0.6607], ["O", 0.5064, 0.0157, 0.962], ["O", 0.547, 0.4022, 0.9053], ["O", 0.8208, 0.5526, 0.9071], ["Ga", 0.6944, 0.4858, 0.9402], ["O", 0.5475, 0.4256, 0.7217], ["O", 0.3379, 0.1814, 0.9638], ["O", 0.1688, 0.8388, 0.6619], ["O", 0.1373, 0.9215, 0.8419], ["O", 0.5192, 0.8582, 0.9058], ["O", 0.3416, 0.6674, 0.9621], ["O", 0.9177, 0.7062, 0.7925], ["O", 0.0361, 0.9341, 0.7236], ["Ga", 0.9583, 0.7943, 0.8284], ["O", 0.4352, 0.0384, 0.8405], ["O", 0.9717, 0.3877, 0.8208], ["O", 0.1589, 0.6849, 0.8918], ["O", 0.2092, 0.9547, 0.771], ["Ga", 0.4905, 0.7198, 0.9332], ["O", 0.5803, 0.9268, 0.782], ["Lu", 0.8095, 0.4836, 0.6933], ["Lu", 0.6872, 0.892, 0.8723], ["Ga", 0.6578, 0.1533, 0.9401], ["O", 0.5039, 0.1404, 0.7797], ["O", 0.0438, 0.436, 0.7083], ["Ga", 0.9209, 0.3284, 0.7417], ["O", 0.8341, 0.6479, 0.725], ["O", 0.0023, 0.0031, 0.9615], ["O", 0.8579, 0.9879, 0.7712], ["O", 0.6694, 0.325, 0.962], ["O", 0.4933, 0.8119, 0.8452], ["O", 0.6643, 0.3253, 0.6622], ["O", 0.4911, 0.969, 0.6613], ["Ga", 0.3823, 0.4078, 0.6978], ["Lu", 0.2037, 0.551, 0.7447], ["O", 0.3084, 0.481, 0.8181], ["Lu", 0.3561, 0.3589, 0.9352], ["Lu", 0.8538, 0.83, 0.6924], ["O", 0.5697, 0.9466, 0.7213], ["O", 0.2926, 0.7235, 0.7763]]}, "definitions": "The barrier for holes is the channel's valence edge less the insulator's, and that for electrons is the insulator's conduction edge less the channel's. By our own rule, the glass's valence edge passes over one filled level for every 20 anions, which in oxides usually puts it 0.2 to 0.7 eV under the highest, and with nitrogen can put it further. Its conduction edge passes over up to as many empty levels that are spread over fewer than ten atoms.", "run_times": ["r²SCAN and HSE06 on the channel's crystal (8 atoms): 8 s on 16 vCPUs (Intel Xeon).", "melt, quench and vibrations of the glass with PET-MAD, 6 runs (105 atoms): 1,722 to 3,261 s each on 4 vCPUs (AMD EPYC).", "r²SCAN relaxation of the glass in the DFT code, 6 runs (105 atoms): 235 to 914 s each on 16 vCPUs (Intel Xeon).", "levels of the glass in the DFT code, once with HSE06 and twice with dielectric-dependent PBE0, 6 runs (105 atoms): 415 to 1,125 s each on 16 vCPUs (AMD EPYC, Intel Xeon).", "melt and quench of the insulator on the channel with PET-MAD, 10 runs (280 atoms): 706 to 1,774 s each on 16 vCPUs (AMD EPYC, Intel Xeon).", "r²SCAN relaxation of the stack in the DFT code, 10 runs (376 atoms): 276 to 804 s each on 16 vCPUs (Intel Xeon)."]}